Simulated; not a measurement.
{"formula": "InCr2VO6", "space_group": "R3", "property": "phonon spectrum", "method": {"name": "harmonic phonons by finite displacements in r²SCAN+U", "program": "The DFT code for the forces and phonopy 4.13 for the interpolation, with our own scripts for the force constants and sums", "known_error": "In our tests of r²SCAN on magnetic insulators, mostly with a U, the highest optical frequency at Γ, without any longitudinal shift, was typically 1% from the measured one and at worst 35% (17 crystals), and the entropy, which lacks the spins' part, up to 22% too low (4)."}, "notes": ["The force constants are from frozen waves at 8 distinct wavevectors, on a superlattice that is at least 15 Å across.", "The LO–TO splitting is from Born charges and ε∞ found by perturbation theory with PBEsol+U, on the crystal as relaxed in PBEsol+U, with a U of 2.8 eV on Cr and 2.4 eV on V, so the longitudinal modes and the highest frequency are less sure than the rest.", "The optical frequencies at Γ are without the shift of the longitudinal modes.", "The sums over the modes are given whether or not the crystal survives to each temperature, and leave out anharmonicity, thermal expansion and the spins' part.", "An instability between the calculated wavevectors could be missed, as could a weak one to a uniform strain.", "The Debye temperature is that of a Debye spectrum with the same mean frequency, and can lie far from the usual one, which rests on the sound waves.", "The dispersion's lines are in the reciprocal axes of the conventional cell, and run from Γ up to the wave that doubles the primitive cell. A point with * is interpolated, which is least sure for the lowest branches, and can make a real mode imaginary. At ζ = 0 the longitudinal modes have their shift for that direction.", "Wavevectors q are in the reciprocal axes of the conventional cell.", "The remaining notes are on the crystal's structure and ground state.", "In our tests on oxides, the gap in r²SCAN with a U missed measured ones by 0.5 eV on average, and was about as often too wide as too narrow.", "r²SCAN+U can choose the wrong magnetic order, or give one to a crystal that really has none."], "structure": {"cell": {"a": 5.143, "c": 13.78}, "sites": [["In", "3a", 0, 0, 0], ["Cr", "3a", 0, 0, 0.2084], ["Cr", "3a", 0, 0, 0.7143], ["V", "3a", 0, 0, 0.5104], ["O", "9b", 0.0306, 0.3488, 0.7843], ["O", "9b", 0.0584, 0.6983, 0.2796]], "relaxed_in": "r²SCAN+U (U = 1 eV on Cr and 1 eV on V)", "starting_structure": "a calculated one from the Alexandria database"}, "values": {"has_imaginary_modes": false, "highest_frequency_cm-1": 677, "optical_frequencies_at_gamma_cm-1": [167, 203, 203, 268, 277, 277, 307, 307, 348, 348, 358, 366, 366, 395, 427, 439, 439, 490, 490, 498, 509, 552, 552, 604, 604, 607, 659], "highest_longitudinal_frequency_at_gamma_cm-1": 664, "frequencies_at_zone_boundary_cm-1": {"q = (0, 1/2, 1)": [110, 130, 139, 179, 199, 227, 230, 240, 263, 291, 301, 324, 355, 366, 377, 398, 400, 412, 418, 484, 494, 500, 524, 529, 547, 567, 608, 626, 646, 660], "q = (1/2, 0, 1/2)": [115, 130, 132, 161, 190, 220, 269, 270, 278, 298, 319, 328, 346, 358, 370, 379, 388, 401, 432, 454, 487, 505, 522, 535, 550, 561, 623, 634, 664, 664], "q = (0, 0, 3/2)": [126, 126, 139, 159, 159, 220, 269, 277, 277, 297, 309, 309, 335, 335, 391, 395, 395, 427, 435, 435, 488, 488, 546, 559, 559, 595, 597, 597, 666, 677]}, "dispersion_cm-1": {"(ζ, 0, 0)": {"ζ = 0": [0, 0, 0, 167, 203, 214, 268, 277, 283, 307, 308, 348, 350, 358, 366, 368, 395, 427, 439, 451, 490, 498, 509, 540, 552, 603, 604, 607, 659, 664], "ζ = 3/4": [104, 112, 139, 180, 192, 208, 246, 263, 278, 306, 314, 336, 338, 345, 368, 377, 409, 416, 425, 465, 487, 502, 522, 549, 557, 574, 606, 618, 659, 670], "ζ = 3/2": [110, 130, 139, 179, 199, 227, 230, 240, 263, 291, 301, 324, 355, 366, 377, 398, 400, 412, 418, 484, 494, 500, 524, 529, 547, 567, 608, 626, 646, 660]}, "(ζ, ζ, 0)": {"ζ = 0": [0, 0, 0, 167, 203, 214, 268, 277, 283, 307, 308, 348, 350, 358, 366, 368, 395, 427, 439, 451, 490, 498, 509, 540, 552, 603, 604, 607, 659, 664], "ζ = 1/3*": [115, 125, 139, 170, 190, 212, 239, 260, 290, 302, 313, 329, 340, 360, 369, 387, 389, 419, 429, 459, 493, 505, 522, 534, 546, 557, 619, 633, 652, 663], "ζ = 1/2": [110, 130, 139, 179, 199, 227, 230, 240, 263, 291, 301, 324, 355, 366, 377, 398, 400, 412, 418, 484, 494, 500, 524, 529, 547, 567, 608, 626, 646, 660]}, "(0, 0, ζ)": {"ζ = 0": [0, 0, 0, 173, 203, 203, 275, 277, 277, 307, 307, 348, 348, 366, 366, 387, 399, 439, 439, 440, 490, 490, 507, 552, 552, 604, 604, 606, 653, 662], "ζ = 3/4*": [74, 74, 115, 179, 184, 197, 265, 268, 279, 303, 318, 340, 341, 351, 380, 381, 393, 437, 437, 438, 487, 492, 527, 551, 558, 596, 601, 604, 661, 669], "ζ = 3/2": [126, 126, 139, 159, 159, 220, 269, 277, 277, 297, 309, 309, 335, 335, 391, 395, 395, 427, 435, 435, 488, 488, 546, 559, 559, 595, 597, 597, 666, 677]}}, "density_of_states": {"bin_width_cm-1": 40, "percent_of_modes": [0, 1, 4, 5, 7, 4, 8, 8, 9, 10, 8, 3, 9, 8, 3, 6, 7]}, "mean_frequency_cm-1": 385, "mean_frequency_by_element_cm-1": {"In": 175, "Cr": 311, "V": 286, "O": 461}, "debye_temperature_of_the_mean_frequency_K": 738, "widest_gap_cm-1": 11, "branch_groups": [{"branches": 3, "range_cm-1": [0, 149], "kinetic_energy_percent": {"In": 65, "Cr": 14, "O": 14}}, {"branches": 25, "range_cm-1": [158, 635], "kinetic_energy_percent": {"O": 63, "Cr": 22, "V": 11}}, {"branches": 2, "range_cm-1": [646, 677], "kinetic_energy_percent": {"O": 90}}], "zero_point_energy_meV_per_atom": 71.6, "vibrational_free_energy_meV_per_atom": {"50 K": 72, "100 K": 71, "200 K": 64, "298 K": 51, "600 K": -24, "1000 K": -178}, "vibrational_entropy_J_per_K_mol_atoms": {"50 K": 0.5, "100 K": 2.8, "200 K": 9.5, "298 K": 16.0, "600 K": 30.8, "1000 K": 42.9}, "isochoric_heat_capacity_J_per_K_mol_atoms": {"50 K": 1.5, "100 K": 5.7, "200 K": 14.0, "298 K": 18.5, "600 K": 23.0, "1000 K": 24.2}, "isochoric_specific_heat_at_298_K_J_per_g_K": 0.506, "mean_on_site_force_constant_N_per_m": {"In": 281, "Cr": 341, "V": 283, "O": 218}, "rms_displacement_along_one_axis_at_298_K_Å": {"In": 0.062, "Cr": 0.055, "V": 0.058, "O": 0.068}, "rms_displacement_along_one_axis_at_0_K_Å": {"In": 0.032, "Cr": 0.035, "V": 0.037, "O": 0.052}, "rms_displacement_by_axis_at_298_K_Å": {"In": {"c": 0.066, "perpendicular to c": 0.06}, "Cr": {"c": 0.057, "perpendicular to c": 0.054}, "V": {"c": 0.059, "perpendicular to c": 0.058}, "O": {"c": 0.071, "perpendicular to c": 0.067}}}, "ground_state": {"method": "r²SCAN+U", "program": "dft", "energy_above_hull_meV_per_atom": 40, "magnetic_order": "antiferromagnetic"}, "notes_on_the_results": {"notes": ["The zone's boundary is listed only where a wave doubles the cell. The softest mode there has 71% of its kinetic energy on In, 12% on Cr and 12% on O. In moves furthest.", "The forces are those of its calculated antiferromagnetic order at 0 K."]}, "run_times": {"this_property": ["r²SCAN+U single point, 213 runs (spin-polarised): from 14 s (20 atoms, 128 k-points) to 9.3 min (80 atoms, 32 k-points) on 16 vCPUs, summing to 9.4 h.", "PBEsol+U single point, 4 runs (20 atoms, spin-polarised): from 9 s (32 k-points, light settings) to 11 s (49 k-points) on 4 vCPUs (AMD EPYC), summing to 41 s.", "PBEsol+U single point (20 atoms, 242 k-points, spin-polarised): 15 s on 16 vCPUs (AMD EPYC).", "PBEsol+U search for the lowest filling of the orbitals, 2 runs (20 atoms, 16 k-points, spin-polarised, light settings): 6 s to 1.9 min each on 4 vCPUs (AMD EPYC).", "PBEsol+U relaxation (20 atoms, 49 k-points, spin-polarised, 5 steps): 11 s on 16 vCPUs (AMD EPYC).", "PBEsol+U single point with band energies, 3 runs (20 atoms, 242 k-points, spin-polarised): from 13 s (bands at 7 k-points) to 19 s (bands at 47 k-points) on 16 vCPUs (AMD EPYC), summing to 49 s.", "PBEsol+U DFPT permittivity and Born charges with their ground state (20 atoms, 81 k-points, further k-points of its own for the field's response, spin-polarised): 28 s on 16 vCPUs (AMD EPYC).", "phonopy, phonon spectrum and thermal properties from given force constants (10 atoms): 6 s on 4 vCPUs (Intel Xeon).", "phonopy, phonon density of states from given force constants (10 atoms): 3 s on 4 vCPUs (Intel Xeon).", "phonopy, phonon dispersion from given force constants (10 atoms): 1 s on 4 vCPUs (Intel Xeon).", "Together these used 150 vCPU-hours."]}}